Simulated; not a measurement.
{"formula": "Rb2GeAs2Se6", "space_group": "P-3", "property": "effective masses", "method": {"name": "r²SCAN+rVV10 without spin–orbit coupling or phonons, as the bare bands' conductivity masses, averaged over each edge's carriers at 300 K", "program": "The DFT code and BoltzTraP2 26.3.1", "known_error": "In our tests against HSE06 with spin–orbit coupling, r²SCAN's mean masses were 8% off for the electrons of 12 semiconductors and 13% off for the holes of nine, which were mostly too light."}, "notes": ["A carrier's mass is the harmonic mean over directions.", "The distance to the next band is the least at one k-point, among the states within 0.1 eV of the edge.", "Coordinates of k are in the reciprocal axes of the conventional cell."], "caution": "The crystal's structure or ground state is in some doubt; see the notes after the results.", "values": {"electron_mass_mₑ": 0.78, "electron_masses_by_direction_mₑ": {"in the ab plane": 0.69, "along c": 1.0}, "electron_density_of_states_mass_mₑ": 0.79, "effective_density_of_conduction_states_at_300_K_per_cm3": 1.8e+19, "conduction_bottom_at": "Γ", "distance_to_the_next_conduction_band_eV": 1.42, "hole_mass_mₑ": 1.0, "hole_masses_by_direction_mₑ": {"in the ab plane": 0.68, "along c": 29}, "hole_density_of_states_mass_mₑ": 7.2, "effective_density_of_valence_states_at_300_K_per_cm3": 4.9e+20, "valence_top_at": "near k = (0.04, 0.25, 0.24)", "distance_to_the_next_valence_band_eV": 0.07}, "structure": {"cell": {"a": 6.94, "c": 7.561}, "sites": [["Rb", "2d", "1/3", "2/3", 0.4013], ["Ge", "1a", 0, 0, 0], ["As", "2d", "1/3", "2/3", 0.9429], ["Se", "6g", 0.1151, 0.326, 0.7841]], "relaxed_in": "r²SCAN+rVV10", "starting_structure": "a calculated one from the Alexandria database"}, "ground_state": {"method": "r²SCAN+rVV10", "program": "dft", "energy_above_hull_meV_per_atom": 43, "magnetic_order": "none"}, "notes_on_the_results": {"notes": ["The remaining notes are on the crystal's structure and ground state.", "At its size, the gap in r²SCAN+rVV10 is typically 20 to 40% too narrow, by our tests, and can be under half the real one."]}, "run_times": {"this_property": ["r²SCAN+rVV10 single point with band energies, 6 runs (11 atoms, 81 k-points): from 9 s (bands at 36 k-points) to 37 s (bands at 320 k-points) on 16 vCPUs (Intel Xeon), summing to 2.2 min.", "r²SCAN+rVV10 single point with band energies (11 atoms, 81 k-points, bands at 1 k-point): 14 s on 4 vCPUs (Intel Xeon).", "BoltzTraP2, band interpolation and Boltzmann transport (11 atoms, 5 bands, 561 irreducible k-points): 19 s on 4 vCPUs (AMD EPYC).", "Together these used 37 vCPU-minutes."]}}